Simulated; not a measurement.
{"formula": "Zn2(PO4)(OH)", "space_group": "P-1", "property": "Seebeck coefficient against doping and temperature", "of": {"carriers": "holes"}, "method": {"name": "Boltzmann equation at a constant relaxation time, on HSE06's bands with spin–orbit coupling, as our own script fitted them to its levels and r²SCAN's", "program": "The DFT code and BoltzTraP2 26.3.1", "known_error": "In our only tests with gaps over 1 eV in r²SCAN, on three oxides and TiCoSb, whose gaps reach 2.2 eV, it fell short of all 14 measured coefficients, typically by a third."}, "notes": ["BoltzTraP2 interpolated the bands from 362 k-points that symmetry leaves distinct, and misses further points near the edges by about 1 meV.", "Each mass is that of one parabolic band with as many holes and the same conductivity or Seebeck coefficient.", "The values without an axis are for grains of all orientations side by side. In so low a symmetry the axes are the conductivity's principal ones, which are found anew at each doping and temperature.", "While one sign of carrier conducts, the coefficient depends on how the relaxation time changes with energy, and not on its length. The second set of values has scattering in proportion to the density of states, which in doped crystals missed measurements by more, nearly always falling short, and sometimes had the wrong sign.", "Doping only moves the Fermi level in the static crystal's bands, which is crude at 10²¹ per cm³. Phonon drag and polarons are left out, and whether the crystal can be so doped or so heated isn't calculated.", "The remaining notes are on the crystal's structure and ground state.", "The gap in r²SCAN is typically 20 to 30% too narrow, by our tests."], "caution": "Some of these results are doubtful; see the notes after them.", "values": {"net_doping_per_cm3": [1e+18, 1e+19, 1e+20, 1e+21], "seebeck_coefficient_microvolt_per_K": {"300 K": [724, 526, 329, 143], "600 K": [786, 588, 390, 192], "900 K": [817, 618, 420, 221]}, "seebeck_coefficient_with_scattering_by_density_of_states_microvolt_per_K": {"300 K": [675, 476, 282, 112], "600 K": [761, 562, 365, 174], "900 K": [797, 599, 400, 203]}, "seebeck_coefficient_by_axis_microvolt_per_K": {"best conducting": {"300 K": [723, 525, 328, 138], "600 K": [778, 579, 381, 181], "900 K": [804, 606, 408, 208]}, "second": {"300 K": [724, 525, 329, 150], "600 K": [795, 597, 399, 202], "900 K": [824, 626, 427, 228]}, "third": {"300 K": [732, 534, 338, 152], "600 K": [817, 619, 421, 228], "900 K": [865, 667, 469, 274]}}, "conductivity_over_relaxation_time_1e18_per_ohm_m_s": {"300 K": [0.0078, 0.078, 0.78, 7.3], "600 K": [0.0064, 0.064, 0.64, 6.0], "900 K": [0.0052, 0.052, 0.52, 4.9]}, "conductivity_over_relaxation_time_by_axis_1e18_per_ohm_m_s": {"best conducting": {"300 K": [0.014, 0.14, 1.4, 13], "600 K": [0.011, 0.11, 1.1, 10], "900 K": [0.0088, 0.088, 0.87, 8.1]}, "second": {"300 K": [0.0077, 0.077, 0.76, 7.0], "600 K": [0.0065, 0.065, 0.65, 6.2], "900 K": [0.0056, 0.056, 0.55, 5.3]}, "third": {"300 K": [0.0015, 0.015, 0.15, 1.4], "600 K": [0.0014, 0.014, 0.14, 1.4], "900 K": [0.0014, 0.014, 0.14, 1.4]}}, "fermi_level_below_the_valence_band_top_eV": {"300 K": [-0.16, -0.1, -0.04, 0.04], "600 K": [-0.37, -0.25, -0.13, 0.01], "900 K": [-0.59, -0.42, -0.24, -0.05]}, "conductivity_mass_in_electron_masses": {"300 K": [3.6, 3.6, 3.6, 3.9], "600 K": [4.4, 4.4, 4.4, 4.7], "900 K": [5.4, 5.4, 5.4, 5.7]}, "seebeck_mass_in_electron_masses": {"300 K": [6.0, 6.0, 6.0, 5.7], "600 K": [4.8, 4.8, 4.8, 4.5], "900 K": [4.1, 4.1, 4.1, 3.8]}, "highest_power_factor_over_relaxation_time_1e10_W_per_m_K2_s": {"300 K": 15, "600 K": 22, "900 K": 24}, "doping_at_that_power_factor_per_cm3": {"300 K": 8e+20, "600 K": 1e+21, "900 K": 1e+21}, "seebeck_coefficient_at_that_power_factor_microvolt_per_K": {"300 K": 163, "600 K": 192, "900 K": 221}, "gap_of_these_bands_eV": 5.38}, "structure": {"cell": {"a": 5.539, "b": 5.688, "c": 6.482, "alpha": 77.25, "beta": 77.39, "gamma": 87.05}, "sites": [["Zn", "2i", 0.0276, 0.2371, 0.3101], ["Zn", "2i", 0.3863, 0.7486, 0.0075], ["H", "2i", 0.433, 0.4037, 0.3235], ["P", "2i", 0.1634, 0.2512, 0.7753], ["O", "2i", 0.031, 0.7479, 0.0128], ["O", "2i", 0.0577, 0.1134, 0.6341], ["O", "2i", 0.2246, 0.5098, 0.6499], ["O", "2i", 0.36, 0.3876, 0.2039], ["O", "2i", 0.3997, 0.1208, 0.834]], "relaxed_in": "r²SCAN", "starting_structure": "a measured one from the Crystallography Open Database"}, "ground_state": {"method": "r²SCAN", "program": "dft", "energy_above_hull_meV_per_atom": 0, "magnetic_order": "none"}, "notes_on_the_results": {"notes": ["The bands are r²SCAN's, corrected by a fit to HSE06's own levels at 41 k-points. Near the edges the fit misses a point that is left out of it by about 3 meV, on average.", "The bands have a gap of 5.38 eV, against a gap of 4.01 eV in r²SCAN with spin–orbit coupling.", "Within 0.3 eV of their top, the valence bands have maxima at the zone-boundary point k = (0.5, 0, 0.5) (one valley) and at Γ (one valley, 0.21 eV lower). Here k is in the reciprocal axes of the conventional cell. Valleys with a barrier of under 15 meV between them count as one.", "The highest power factor is sought among the dopings of 10¹⁷ to 10²¹ per cm³ that give the coefficient the carriers' own sign, and leave the Fermi level within 0.5 eV of the gap. At 600 and 900 K it is still rising at one of those limits."]}, "run_times": {"this_property": ["r²SCAN+SOC single point with band energies, 6 runs (18 atoms, 48 k-points): from 12 s (bands at 10 k-points) to 35 s (bands at 125 k-points) on 16 vCPUs (AMD EPYC), summing to 2.5 min.", "Gaussian-process model of a hybrid's correction to the bands, 3 runs: 2 to 3 s each on 4 vCPUs (AMD EPYC), summing to 8 s.", "HSE06+SOC single point with band energies, 2 runs (18 atoms, 18 k-points, light settings): 82 s (bands at 13 k-points) and 1.8 min (bands at 18 k-points) on 16 vCPUs (AMD EPYC).", "BoltzTraP2, band interpolation and Boltzmann transport (18 atoms, 9 bands, 362 irreducible k-points): 12 s on 4 vCPUs (AMD EPYC).", "BoltzTraP2, band interpolation and search for valleys (18 atoms, 9 bands, 362 irreducible k-points): 7 s on 4 vCPUs (AMD EPYC).", "Together these used 93 vCPU-minutes."]}}